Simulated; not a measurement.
{"formula": "Na4FeO3", "space_group": "P2_1/c", "property": "altermagnetism and spin splitting", "method": {"name": "r²SCAN+U (U = 2.5 eV on Fe)", "program": "dft", "known_error": "Its classing of a given order agreed with a second analysis for all 137 antiferromagnets in our tests, so it is as sure as the calculated order and structure."}, "notes": ["The remaining notes are on the crystal's structure and ground state.", "In our tests on oxides, the gap in r²SCAN with a U missed measured ones by 0.5 eV on average, and was about as often too wide as too narrow.", "r²SCAN+U can choose the wrong magnetic order, or give one to a crystal that really has none."], "caution": "Some of these results are doubtful; see the notes after them.", "structure": {"cell": {"a": 8.162, "b": 11.53, "c": 10.585, "beta": 110.39}, "sites": [["Na", "4e", 0.0711, 0.1918, 0.1417], ["Na", "4e", 0.1276, 0.7098, 0.1253], ["Na", "4e", 0.1778, 0.0355, 0.5602], ["Na", "4e", 0.201, 0.5273, 0.5425], ["Na", "4e", 0.3037, 0.2086, 0.9704], ["Na", "4e", 0.314, 0.7289, 0.9273], ["Na", "4e", 0.3897, 0.0386, 0.3699], ["Na", "4e", 0.4212, 0.5474, 0.3608], ["Fe", "4e", 0.0124, 0.0569, 0.7569], ["Fe", "4e", 0.4614, 0.1999, 0.7445], ["O", "4e", 0.0252, 0.1289, 0.9185], ["O", "4e", 0.0747, 0.6205, 0.9196], ["O", "4e", 0.1293, 0.5875, 0.2861], ["O", "4e", 0.3704, 0.1501, 0.1961], ["O", "4e", 0.4371, 0.1199, 0.5811], ["O", "4e", 0.4601, 0.6342, 0.5826]], "relaxed_in": "r²SCAN+U (U = 2.5 eV on Fe)", "starting_structure": "a calculated one from the Materials Project"}, "values": {"is_altermagnet": false, "largest_spin_moment_within_a_sphere_μB": 3.26, "best_other_order_less_best_altermagnet_meV_per_magnetic_atom": -0.3}, "ground_state": {"method": "r²SCAN+U", "program": "dft", "energy_above_hull_meV_per_atom": 2, "magnetic_order": "antiferromagnetic"}, "notes_on_the_results": {"notes": ["In the calculated order, spins are opposed in all of the Fe1–Fe2 pairs at 4.06 Å and in all at 4.75 Å. An element's sites are numbered as they come in the structure. The real crystal's pattern can be another.", "It isn't an altermagnet, since an inversion takes one spin's atoms to the other's, which makes the two spins' bands the same at every k-point. Of the orders that were searched, the best altermagnet lies within 0.5 meV per Fe of it, which is too close to rank. That compares the best order of each sort on the structure and k-points of the search's rougher runs, and so leaves out what each gains by relaxing.", "The remaining notes are on the crystal's structure and ground state.", "The lowest calculated mixture of competing phases rests on the fitted energy of Fe, with which that metal's compounds are usually off by 0.1 eV for each of its atoms, and seldom by over 0.3. Alloys and other metal-rich compounds of Fe are left out in r²SCAN+U, and one of them might lower the mixture."]}}